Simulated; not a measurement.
{"property": "capture of carriers at a defect's level", "host": "zinc-blende GaP", "formula": "GaP", "space_group": "F-43m", "defect": "Co on a site of Ga", "symbol": "Co_Ga", "level": "(0/-1)", "series": ["Capture at the levels of Co_Ga in zinc-blende GaP", "Capture at the (0/-1) level of Co_Ga in zinc-blende GaP, alone and with a neighbouring defect", "Capture at the (0/-1) level of defects on a site of Ga in zinc-blende GaP", "Capture at the (0/-1) level of Co on a cation's site, in several hosts"], "method": "Every value is calculated by DFT, and not measured, in our plane-wave PAW DFT code. Each is under its method's name: the screened hybrid HSE06; DD-r²SCAN, which is r²SCAN with a share of 1/ε∞ = 0.107 of unscreened exact exchange; the middle-range hybrid HISS; or plain r²SCAN, whose gap is too narrow. The cell has 216 sites, on r²SCAN's lattice, with one mean-value k-point and smooth cutoffs centred on 390 eV (HSE06 and HISS) and 510 eV (DD-r²SCAN and r²SCAN). Each charge's start came from a search of many sites, shapes and spins in r²SCAN and HSE06. HSE06 relaxed those starts. To find two states that a downhill path joins, one charge's structure is then given the other charge and relaxed. Each method relaxed both states at those spins, and followed each along the line through the minima, with closed shells kept unpolarised. Lower electronic states were searched for at both minima's structures, and not at the other points. The points take a looser SCF tolerance than the default, which moved a test's energy by under 0.2 meV. Where the carrier leaves its orbital on the defect, the difference of the two curves is extended as a straight line. Levels have Kumagai and Oba's correction (Phys. Rev. B 89, 195205), and count from that method's own band edges. The ions beyond the cell are added, as a second vibration that a point charge displaces, to the relaxation energies, Huang–Rhys factors, light, barriers and cross-sections. Cross-sections follow Alkauskas, Yan and Van de Walle (Phys. Rev. B 90, 075202), on each method's anharmonic curves. All take HSE06's electron–phonon coupling with the bands within 26 meV of the edge, uncorrected for the cell's charge, and a point charge's Sommerfeld factor at HSE06's harmonic mean mass. That analysis is by our own code. There is no spin–orbit coupling, dispersion term, vibrational entropy or narrowing of the gap by vibrations.", "lab_check": {"result": "This kind missed most of the marks that were set before it was compared with measurements. Only its levels passed. The figures are HSE06's, mostly for Si, Ge and GaN, and no gate oxide or silicon nitride was checked.", "levels": "Passed in HSE06 and DD-r²SCAN, and missed in the other two. 55 of 57 were found, and missed by 0.13 eV on average (10% of the gap), and by up to 0.67. DD-r²SCAN's missed by 0.13, HISS's by 0.18 and r²SCAN's by 0.28. Differences within a host missed by 0.14 eV, which is 90% of their mean size, though those over 0.2 eV had the right sign in 93% of pairs. The only three in oxides (Ga₂O₃ and ZnO) were all about 0.4 eV too shallow (34 to 71% of their depth). HSE06's gaps of GaN and AlN are 8% too narrow, and the other hybrids' 5 to 16% too wide. Oxides' gaps may be further off.", "relaxation_energies": "Missed. 20 were too large by 0.17 eV on average (53% of the measured mean), as an offset and not a factor, and the other hybrids' were larger still. In GaN about 0.07 eV of that comes from how the measured ones are defined. Changes within a host were good to 28%, and those over 0.1 eV had the right sign in 96% of pairs. Ten phonon energies were 37% too low, largely as they leave out the ions beyond the cell.", "light": "Missed. All 16 energies were too low, by 0.45 eV on average (17%; DD-r²SCAN's missed by 12% and HISS's by 11%) and by up to 1.3 in ZnO, though changes over 0.2 eV within a host all had the right sign. Ten widths in GaN were within 11% on average, but their order was unreliable.", "cross_sections": "Missed badly. 30 of 44 got a value. The 16 that release under three times their relaxation energy were off by a median factor of 10, and by up to 10⁵. The other 14 were off by a median factor of about 6,000, and by up to 10¹⁰ or more, nearly all too low, as were all 7 at attractive centres.", "barriers": "Missed. The cross-sections' own had a value for only 11, which missed by 0.02 eV on average, or as much as their size. Of the 16 classical barriers on the curves, 8 were under 0.1 eV, and the rest were 0.12 to 2.3 eV. So a high barrier or a small cross-section here doesn't show that the real capture is slow."}, "known_error": "A random sample, of 69 levels of 25 defects, was repeated in HSE06 in a cell about twice as large, at one k-point. In gaps over 2 eV the levels moved by 0.3% of the gap on average, the relaxation energies by 1.5% of their mean and the barriers by 5% of theirs. In narrower gaps those were 1.3%, 7% and 27%, the last mostly in a few cases. Cross-sections typically moved under twofold, but at worst by over 10⁵ (in Ge). By the later, fuller set of those repeats, about one in nine distances between the minima, and one in seven Huang–Rhys factors, moved by 10% or more. Searching 26 crossings in all coordinates changed their barriers by about 20% of their mean, and lowered 5 by over 0.1 eV. In a small cell, VASP's HSE06 repeated 172 sums of the two relaxation energies to 0.3% of their mean in the wider gaps, and to 0.5% in the narrower. In one more it ended in another electronic state, and was 55% higher. A barrier that rests on an extended curve is rough. Searching 47 defects again, with three times the random moves, found a state that was over 0.1 eV lower at 5 of their 154 stable charges (3%), all in oxides.", "definitions": "Q is the mass-weighted distance along the straight line from the higher charge's minimum (x = 0) to the lower's (x = 1). A charge's relaxation energy is its energy at the other's structure above its own minimum. Its phonon energy is from the cell's curvature along Q about that minimum, and its Huang–Rhys factor counts the phonons in its relaxation. A barrier on the curves is the least classical energy at which the two states meet, with the carrier at its band's edge. Tunnelling or a crossing off the line can make a real activation energy far lower, and a repulsive centre's field adds to it. Marcus's is (released − λ)²/4λ, for the mean relaxation energy λ, where the two are within twofold. A capture is inverted if it releases more than the final charge's relaxation energy. Light's energies are vertical ones, between the level and that band's edge. They're given where they lie in the gap and both charges keep the carrier on the defect, and don't show that it glows. A width is at half height, for a Gaussian. It takes one vibration along the line for all those in the cell, and so is narrower than they would give wherever soft and stiff ones both take part. A cross-section is for direct capture by many phonons alone, into one final structure, and is the coefficient over √(3kT/m), with the density-of-states mass. It leaves out capture through excited or hydrogen-like states, other vibrations, Auger capture and light, so a real one can be far larger. The carrier is taken to be in its band, though many oxides trap holes by themselves. A host's atom between the sites, with an empty site beside it, has sometimes just swung aside by about 1 Å, with its bonds whole. A small v is a vacancy.", "notes_with_values_in_HSE06_unless_they_name_another_method": ["Some of these results are doubtful; see the notes after them."], "band_gap_eV": {"HSE06": 2.26, "DD-r²SCAN": 2.35, "HISS": 2.54, "r²SCAN": 1.85}, "level_above_valence_band_eV": {"HSE06": 0.16, "DD-r²SCAN": 0.25, "HISS": 0.15, "r²SCAN": 0.2}, "distance_between_the_minima_u½Å": {"HSE06": 0.83, "DD-r²SCAN": 0.82, "HISS": 0.85, "r²SCAN": 1.02}, "longest_move_of_an_atom_Å": {"HSE06": 0.03, "DD-r²SCAN": 0.03, "HISS": 0.04, "r²SCAN": 0.04}, "part_of_each_relaxation_energy_from_ions_beyond_the_cell_eV": 0.02, "states": [{"charge": 0, "net_spin_μB": 2, "structure_in_HSE06": "One Co lies on a 4-fold site of Ga, with 4 P at 2.31 to 2.33 Å.", "relaxation_is_a_rough_one_from_an_extended_curve_in": "HISS", "relaxation_energy_eV": {"HSE06": 0.05, "DD-r²SCAN": 0.05, "HISS": 0.06, "r²SCAN": 0.06}, "phonon_energy_meV": {"HSE06": 18, "DD-r²SCAN": 19, "HISS": 19, "r²SCAN": 18}, "Huang_Rhys_factor": {"HSE06": 2.0, "DD-r²SCAN": 2.0, "HISS": 2.1, "r²SCAN": 2.7}}, {"charge": -1, "net_spin_μB": 3, "structure_in_HSE06": "One Co lies on a 4-fold site of Ga, with 4 P at 2.33 Å.", "relaxation_energy_eV": {"HSE06": 0.06, "DD-r²SCAN": 0.06, "HISS": 0.07, "r²SCAN": 0.08}, "phonon_energy_meV": {"HSE06": 21, "DD-r²SCAN": 22, "HISS": 23, "r²SCAN": 21}, "Huang_Rhys_factor": {"HSE06": 2.2, "DD-r²SCAN": 2.2, "HISS": 2.5, "r²SCAN": 3.1}}], "electron_capture": {"reaction": "Co_Ga(0) + e⁻ → Co_Ga(-1)", "centre": "neutral", "energy_released_eV": {"HSE06": 2.1, "DD-r²SCAN": 2.1, "HISS": 2.39, "r²SCAN": 1.64}, "barrier_rests_on_an_extended_curve_in": "HSE06, DD-r²SCAN, HISS and r²SCAN", "barrier_on_the_curves_eV": {"HSE06": "over 2.5", "DD-r²SCAN": "over 2.5", "HISS": "over 2.5", "r²SCAN": "over 2.5"}, "Marcus's_barrier_eV": {"HSE06": "over 2.5", "DD-r²SCAN": "over 2.5", "HISS": "over 2.5", "r²SCAN": "over 2.5"}, "emitted_light_eV": {"HSE06": 2.04, "DD-r²SCAN": 2.04, "HISS": 2.32, "r²SCAN": 1.57}, "its_width_at_0_K_eV": {"HSE06": 0.11, "DD-r²SCAN": 0.11, "HISS": 0.12, "r²SCAN": 0.12}, "absorbed_light_that_frees_the_carrier_eV": {"HSE06": 2.15, "DD-r²SCAN": 2.15, "r²SCAN": 1.71}, "doubts_on_the_cross_section": "In HSE06 the capture releases over three times its relaxation energy, where one vibration gives far too little, and other routes usually take over.", "direct_multiphonon_cross_section_at_300_K_cm²": {"HSE06": "under 1e-24", "DD-r²SCAN": "under 1e-24", "HISS": "under 1e-24", "r²SCAN": "under 1e-24"}, "in_HSE06": {"coupling_eV_per_u½Å": 0.0023, "coupling_taken_at": "Co_Ga(0)", "Sommerfeld_factor_at_300_K": 1.0}}, "hole_capture": {"reaction": "Co_Ga(-1) + h⁺ → Co_Ga(0)", "centre": "attractive", "energy_released_eV": {"HSE06": 0.16, "DD-r²SCAN": 0.25, "HISS": 0.15, "r²SCAN": 0.2}, "barrier_rests_on_an_extended_curve_in": "HSE06, DD-r²SCAN, HISS and r²SCAN", "barrier_on_the_curves_eV": {"HSE06": 0.07, "DD-r²SCAN": 0.23, "HISS": 0.04, "r²SCAN": 0.1}, "Marcus's_barrier_eV": {"HSE06": 0.05, "DD-r²SCAN": 0.17, "HISS": 0.03, "r²SCAN": 0.06}, "emitted_light_eV": {"HSE06": 0.11, "DD-r²SCAN": 0.2, "r²SCAN": 0.14}, "its_width_at_0_K_eV": {"DD-r²SCAN": 0.1, "r²SCAN": 0.1}, "absorbed_light_that_frees_the_carrier_eV": {"HSE06": 0.22, "DD-r²SCAN": 0.31, "HISS": 0.22, "r²SCAN": 0.28}, "no_cross_section": "No usable electron–phonon coupling was obtained."}, "agreement_between_methods": {"the_level_lies": {"in the gap's lower half": "HSE06, DD-r²SCAN, HISS and r²SCAN"}, "the_lower_barrier_on_the_curves_is": {"the hole's": "HSE06, DD-r²SCAN, HISS and r²SCAN"}, "the_electron's_capture_is": {"inverted": "HSE06, DD-r²SCAN, HISS and r²SCAN"}, "the_hole's_capture_is": {"inverted": "HSE06, DD-r²SCAN, HISS and r²SCAN"}, "range_of_λ_among_the_hybrids_as_percent_of_its_mean": 12}, "atoms_in_HSE06": {"orbital_that_takes_the_carrier": "By Löwdin's projections at x = 0.5 and one k-point, which can make like atoms differ, it has 13% on P4 (mostly p), and 31% on the half of the atoms that is furthest from the defect.", "bonds_and_near_distances_that_change_most_Å_from_0_to_-1": ["Ga1–P3 2.367 → 2.339", "Ga2–P2 2.365 → 2.339", "Ga3–P4 2.360 → 2.339", "Ga5–P4 2.357 → 2.339", "Ga4–P1 2.355 → 2.339", "P1–Co1 2.314 → 2.328"], "columns": "atom | place at x = 0, in Å from the defect's middle | move to x = 1, in Å | moments at x = 0 and 1, in μB | Bader charges likewise", "nearest_atoms": ["Co1 | 0.00 0.00 0.00 | -0.01 -0.01 0.01 | 2.37 2.48 | 0.69 0.72", "P1 | -1.35 1.33 -1.33 | 0.00 0.01 -0.01 | 0.04 0.06 | -0.94 -0.96", "P2 | 1.32 -1.36 -1.32 | 0.02 0.02 -0.01 | 0.03 0.06 | -0.93 -0.95", "P3 | 1.31 1.32 1.37 | 0.02 0.01 -0.02 | 0.02 0.06 | -0.92 -0.95", "P4 | -1.33 -1.35 1.36 | -0.02 0.00 -0.01 | -0.06 0.06 | -0.88 -0.95", "Ga1 | 2.69 2.70 0.02 | 0.01 0.01 0.01 | 0.00 0.01 | 0.96 0.96", "Ga2 | 2.69 -0.02 -2.70 | 0.01 -0.01 0.00 | 0.00 0.01 | 0.96 0.96", "Ga3 | -2.71 -2.71 0.00 | -0.01 -0.01 0.03 | 0.00 0.01 | 0.96 0.96", "Ga4 | -0.03 2.71 -2.71 | 0.00 -0.01 0.01 | 0.00 0.01 | 0.96 0.96", "Ga5 | -2.71 0.00 2.71 | -0.01 -0.03 0.00 | 0.00 0.01 | 0.96 0.96"]}, "curves_in_HSE06": {"columns": "x | Q in u½Å | the cell's energy in eV above its own minimum, of Co_Ga(0) | of Co_Ga(-1). Brackets mark a point that the curve leaves out, as one charge's electrons are changing their state there or before it, and a dash one that wasn't obtained.", "points": ["-9.36 | -7.77 | 2.592 | (3.662)", "-6.88 | -5.72 | 1.399 | 2.177", "-4.57 | -3.80 | 0.609 | 1.113", "-2.26 | -1.88 | 0.145 | 0.389", "0.00 | 0.00 | 0.000 | 0.037", "0.25 | 0.21 | 0.002 | 0.021", "0.50 | 0.42 | 0.007 | 0.009", "0.75 | 0.62 | 0.015 | 0.002", "1.00 | 0.83 | 0.027 | 0.000", "2.93 | 2.43 | (0.199) | 0.143", "4.94 | 4.10 | – | 0.606", "6.96 | 5.78 | – | 1.406", "9.05 | 7.51 | – | 2.606"]}, "host_crystal": {"primitive_cell_Å": ["2.7260 -2.7260 0.0000", "-2.7260 0.0000 -2.7260", "2.7260 2.7260 0.0000"], "supercell_matrix": [[-3, -6, -3], [-3, 0, 3], [-3, 0, -3]], "nearest_image_Å": 16.4, "means_over_directions_in_r²SCAN": {"optical_permittivity": 9.38, "static_permittivity": 11.4, "mean_longitudinal_optical_phonon_meV": 49}, "masses_of_one_band_and_valley_in_HSE06": {"electron": {"density_of_states": 0.38, "harmonic_mean": 0.3}, "hole": {"density_of_states": 0.66, "harmonic_mean": 0.23}}}, "notes_on_the_results": {"notes_with_values_in_HSE06_unless_they_name_another_method": ["In HSE06, DD-r²SCAN and r²SCAN the carrier's orbital reaches across much of the cell, so its values may depend on the cell's size.", "In HISS part of the carrier's orbital lies far from the defect's middle, so its values may depend on the cell's size.", "In this host bonds that should be equal can come out slightly unequal. "]}, "run_times": ["HSE06 relaxation and search for lower electronic states in our DFT code, 3 runs (216 atoms): 52 to 82 s each on one H100.", "HSE06 in our DFT code: both charges' relaxations, the points of both curves, and the searches for lower electronic states (216 atoms): 520 s on one H100.", "HSE06 relaxation of the perfect supercell, and band edges in the primitive cell, in our DFT code (216 atoms): 19 s on one H100.", "HSE06 electron–phonon couplings with the band edges in our DFT code (216 atoms): 295 s on one H100.", "DD-r²SCAN in our DFT code: both charges' relaxations, the points of both curves, and the searches for lower electronic states (216 atoms): 649 s on one H100.", "DD-r²SCAN relaxation of the perfect supercell, and band edges in the primitive cell, in our DFT code (216 atoms): 16 s on one H100.", "HISS in our DFT code: both charges' relaxations, the points of both curves, and the searches for lower electronic states (216 atoms): 612 s on one H100.", "HISS relaxation of the perfect supercell, and band edges in the primitive cell, in our DFT code (216 atoms): 27 s on one H100.", "r²SCAN in our DFT code: both charges' relaxations, the points of both curves, and the searches for lower electronic states (216 atoms): 3,386 s on 32 vCPUs (AMD EPYC 9755).", "r²SCAN relaxation of the perfect supercell, and band edges in the primitive cell, in our DFT code (216 atoms): 79 s on 32 vCPUs (AMD EPYC 9755)."]}